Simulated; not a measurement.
{"formula": "HgIn2Te4", "space_group": "I-42m", "property": "the elastic constants, and the bulk, shear and Young's moduli", "method": {"name": "small strains, starting from the crystal as relaxed in r²SCAN+D4", "program": "our DFT code", "run_in": "r²SCAN+D4", "as_run": ["Our DFT code strained the relaxed crystal, in r²SCAN+D4."], "in_general": "The cell is strained slightly along each independent direction, its atoms are relaxed, and the elastic constants are read from the stresses, in the ground state's own method and magnetic order. The moduli are Hill's means for a dense polycrystal at 0 K. They say how a perfect crystal gives at first, and nothing of when it yields or breaks. Our DFT code, VASP or ABINIT gives the forces and stresses, and our own scripts fit the constants to them. Outside our DFT code they also relax the atoms, and they correct VASP's stress for its cutoff.", "caveats": ["Two orderings of Hg and In have been reported. This is the one in I-42m, and the one in I-4 is calculated apart."]}, "notes": ["Our DFT code strained the relaxed crystal, in r²SCAN+D4."], "structure": {"cell": {"a": 6.234, "c": 12.729}, "sites": [["Hg", "2a", 0, 0, 0], ["In", "4d", 0, 0.5, 0.25], ["Te", "8i", 0.2782, 0.2782, 0.1139]], "relaxed_in": "r²SCAN+D4", "starting_structure": "a guess, made by ordering Hg and In as in a defect stannite, in the cell of an entry of the Crystallography Open Database"}, "values": {"bulk_modulus_in_GPa": 29, "shear_modulus_in_GPa": 15, "Young's_modulus_in_GPa": 38}, "notes_on_the_results": {"notes": ["Elastic constants in GPa (atoms relaxed under strains of about 1%, x along a and y in the plane of a and b): C₁₁ = 41.8, C₁₂ = 27.2, C₁₃ = 20.7, C₃₃ = 38.9, C₄₄ = 18.7, C₆₆ = 25.7.", "A polycrystal, by Hill's mean: bulk modulus 28.7 GPa, shear modulus 14.7 GPa, Young's modulus 37.7 GPa, Poisson's ratio 0.28.", "A scan of these strained cells with the program dftd4 found no sharp step in D4."]}, "run_times": {"this_calculation": ["Our DFT code, r²SCAN+D4 relaxation in a fixed cell for the elastic constants, 4 runs (7 atoms, 200 k-points): from 29 s to 65 s (both of those: 6 steps) on 16 vCPUs, summing to 2.9 min.", "Our DFT code, r²SCAN+D4 relaxation in a fixed cell for the elastic constants (7 atoms, 200 k-points, 1 step): 16 s on 4 vCPUs (AMD EPYC).", "dftd4, D4 dispersion coefficients under strain (7 atoms): 1 s on 4 vCPUs (AMD EPYC).", "Together these used 47 vCPU-minutes."]}}